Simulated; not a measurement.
{"formula": "GdFe(CN)6·4H2O", "space_group": "Cmcm", "property": "lattice thermal conductivity", "of": {"temperature_K": 600}, "method": {"name": "the phonons' Boltzmann equation with three-phonon, four-phonon and isotope scattering but none by spins, and wave-like tunnelling between branches, on forces from r²SCAN+rVV10", "program": "The DFT code, phono3py 4.13 and FourPhonon 1.3, with our own scripts for the force constants", "known_error": "In our tests near 300 K, some in PBEsol, crystals that were too anharmonic for this method or had imaginary modes came out at 0.3 to 4 times the measured value."}, "notes": ["The forces are those of the ferrimagnetic state that was calculated, at 0 K. Heat that the spins carry is left out, and so is their scattering of phonons. That scattering would lower the lattice's part, above all where the spins are disordered. In our test at 300 K, MnF₂, MnO and MnTe, and NiO and Fe₂O₃ with a U, came out at 0.7 to 1.4 times their measured conductivities, but Cr₂O₃ at 3.4 times.", "An element's sites are numbered in the order in which the structure lists them.", "Wavevectors q are in the reciprocal axes of the conventional cell.", "The remaining notes are on the crystal's structure and ground state.", "Without a U, the gap in r²SCAN+rVV10 of a compound with moments on an open d shell can be several times too narrow.", "r²SCAN+rVV10 can choose the wrong magnetic order, or give one to a crystal that really has none."], "caution": "Some of these results are doubtful; see the notes after them.", "values": {"conductivity_W_per_m_K": null}, "structure": {"cell": {"a": 7.389, "b": 12.643, "c": 13.378}, "sites": [["Gd", "4c", 0, 0.3209, 0.25], ["Fe", "4a", 0, 0, 0], ["C", "8f", 0, 0.1386, 0.0538], ["C", "16h", 0.1853, 0.0456, 0.5887], ["O", "8f", 0, 0.3471, 0.6028], ["O", "8g", 0.245, 0.7081, 0.25], ["N", "8f", 0, 0.2232, 0.088], ["N", "16h", 0.1995, 0.4253, 0.1409], ["H", "8f", 0, 0.3159, 0.5362], ["H", "8f", 0, 0.423, 0.5938], ["H", "16h", 0.1719, 0.3091, 0.6912]], "relaxed_in": "r²SCAN+rVV10", "starting_structure": "a measured one from the Crystallography Open Database"}, "ground_state": {"method": "r²SCAN+rVV10", "program": "dft", "energy_above_hull_meV_per_atom": 260, "magnetic_order": "ferrimagnetic", "kind_of_order_is_decided_in_this_method": false}, "notes_on_the_results": {"notes": ["The conductivity isn't settled, since at 600 K the calculated widths of its phonons are on average 92.2% of their frequencies, counting none as over 100%, and we trust this perturbation theory only up to 8%. Without four-phonon scattering, whose calculated rates are unsure once they are so high, the mean width would be 13.4%. The fitted force constants give no imaginary phonon.", "The solution itself came to 2.00 W/(m K), as a mean over directions. That and the figures below may be far off, and count as no values. In our tests, crystals that were too anharmonic mostly came out at 0.4 to 0.9 times their measured conductivities, but CuI at 4 times. The force constants were fitted to the forces in 36 randomly displaced supercells, with Born charges found by perturbation theory with PBEsol+U, on the crystal as relaxed in that, with a U of 3.5 eV on Fe.", "By direction, the solution came to 1.24 W/(m K) along a, 2.23 along b and 2.54 along c.", "The heat capacity is 2.58 MJ/(m³ K). In displacements as large as classical thermal motion's, the cubic forces are 25% of the harmonic ones. The strongest bonds set that figure, which says little of a loosely held atom. Over all the modes, most of which carry little heat, the phonons' widths are on average 92.2% of their frequencies, and would be 13.4% without four-phonon scattering. Four-phonon collisions make 82% of the scattering of those that carry the heat.", "Half of the heat is carried by phonons below 39 cm⁻¹, and nine tenths below 229, in a spectrum that reaches 3749 and whose widest gap runs from 2214 to 3435. Half is carried by free paths of over 0.09 nm, in modes that hold 0.34% of the heat capacity. Half is carried by phonons that are faster than 1.8 km/s, and half by those that live longer than 0.05 ps. These medians follow whichever modes still carry the heat, so more scattering can raise them. Those figures are of the mean over directions. In the worst one, half of the heat is carried by modes that hold 1.4% of the heat capacity, and the carriers' velocities have a median component that way of 1.0 km/s, and their lifetimes a median of 0.02 ps. In the best, those are 0.06%, 1.5 km/s and 0.36 ps.", "By frequency, in steps of 50 cm⁻¹ from zero, the shares of the heat are 53, 11, 8, 12, 10, 1 and 0%, with 5% above 350. By branch, counted from the lowest at each wavevector, the first 6 carry 14, 16, 24, 1, 1 and 2%, and the other 150 together 43%.", "These are the 8 modes with the largest shares of the heat on this mesh of 90 wavevectors, each with its number of equivalent wavevectors, its frequency, speed and lifetime, and their joint share: branch 3 at q = (0, 0, 1/3), ×2, 33 cm⁻¹, 2.9 km/s, 0.51 ps, 18.9%; branch 1 at q = (0, 1/3, 1/3), ×4, 20 cm⁻¹, 1.8 km/s, 0.38 ps, 9.1%; branch 2 at q = (0, 1/3, 0), ×2, 26 cm⁻¹, 2.3 km/s, 0.35 ps, 8.4%; branch 3 at q = (1/5, 0, 0), ×2, 39 cm⁻¹, 3.2 km/s, 0.06 ps, 2.5%; branch 2 at q = (1/5, 0, 0), ×2, 24 cm⁻¹, 2.7 km/s, 0.06 ps, 1.9%; branch 1 at q = (0, 2/3, 1/3), ×4, 34 cm⁻¹, 1.5 km/s, 0.14 ps, 1.9%; branch 6 at q = (0, 1/3, 0), ×2, 55 cm⁻¹, 2.5 km/s, 0.10 ps, 1.5%; branch 3 at q = (0, 1/3, 0), ×2, 37 cm⁻¹, 3.9 km/s, 0.02 ps, 1.5%. The modes nearest Γ also stand for the longer waves that the mesh misses, so their shares, and those of the lowest frequencies, depend on the mesh. The four-phonon rates are sampled at random, so the lifetime and share of a mode that is scattered mostly that way can be far off.", "It would be 7% higher without four-phonon scattering, the same with one isotope of each element, and the same by relaxation times, which treat every collision as resisting the flow. Tunnelling between modes gives 100% of it, or 2.0 W/(m K), which is left out of the shares of the heat above. In grains of 100 nm, whose walls scatter every phonon, it is 2.00 W/(m K), or 100% as much. That includes 2.0 W/(m K) of tunnelling, which was calculated again with the walls' scattering added to the modes' widths. Of the heat in those grains, tunnelling aside, half is carried below 39 cm⁻¹ and nine tenths below 229, and the lowest three branches carry 53%. With tunnelling, the conductivity within such a grain is 1.24 W/(m K) along a, 2.23 along b and 2.54 along c. Tunnelling isn't calculated again for the mean values without four-phonon scattering and with one isotope of each element, but is held at 2.0 W/(m K).", "By the fitted force constants, the lowest optical mode at Γ is 41 cm⁻¹, with 41% of its kinetic energy on N (26% on N2 and 15% on N1), 29% on O (24% on O2), 14% on Gd and 13% on C; and the lowest mode of the waves that double the cell, at q = (0, 0, 1/2), is 25 cm⁻¹, moving the atoms mostly along a, with 28% of its kinetic energy on N (19% on N2), 27% on Gd, 19% on O (12% on O2) and 15% on C. Under 40 cm⁻¹ the fit can be off by tens of cm⁻¹, and can hide a weak instability. A mode can be low because its atoms are heavy, so these shares needn't show which atom is held most loosely.", "At 600 K its phonons are strongly damped. Heat then also shifts their frequencies, which is left out, and can change the value by a third or more. The widths and the four-phonon share may be too high, and the conductivity too low, since the crystal has stiff bonds, with phonons up to 3749 cm⁻¹, and where such bonds swing, as in a molecular ion, this method can overstate four-phonon scattering. Hydrogen's zero-point motion is large, and its effect on the force constants is left out. In our test, r²SCAN gave LiH 1.5 times its measured conductivity, and NaH 3 times a pressed pellet's.", "In its harmonic spectrum, by frozen waves, a mode at Γ or on the zone's boundary is too soft, beside the calculation's noise, to be sure of its frequency or that it's real.", "The remaining notes are on the crystal's structure and ground state.", "The magnetic order is undecided, since the lowest states are too close to rank with confidence.", "The gap depends on the order: in r²SCAN+rVV10 and on the same k-points, another state, with opposed spins and no net moment, has a gap that is 0.11 eV wider."]}, "run_times": {"this_property": ["Drawing of randomly displaced supercells: 4 s on 4 vCPUs (AMD EPYC).", "r²SCAN+rVV10 single point, 40 runs (spin-polarised): from 84 s (156 atoms, 6 k-points) to 9.6 min (260 atoms, 4 k-points) on 16 vCPUs (AMD EPYC), summing to 2.6 h.", "PBEsol+U single point, 2 runs (52 atoms, 18 k-points, spin-polarised): 40 to 41 s each on 4 vCPUs (AMD EPYC).", "PBEsol+U search for the lowest filling of the orbitals (52 atoms, 4 k-points, spin-polarised, light settings): 2.4 min on 4 vCPUs (AMD EPYC).", "PBEsol+U relaxation, 2 runs (52 atoms, spin-polarised): 30 s (75 k-points, 2 steps) and 38 s (18 k-points, 8 steps) on 16 vCPUs (AMD EPYC).", "PBEsol+U single point with band energies, 2 runs (52 atoms, 75 k-points, spin-polarised): 22 s (bands at 8 k-points) and 44 s (bands at 43 k-points) on 16 vCPUs (AMD EPYC).", "PBEsol+U DFPT permittivity and Born charges with their ground state (52 atoms, 32 k-points, further k-points of its own for the field's response, spin-polarised): 5.4 min on 16 vCPUs (AMD EPYC).", "phono3py and FourPhonon, phonon Boltzmann transport with three-phonon scattering and randomly sampled four-phonon processes, after a fit of force constants to given forces (52 atoms, 90 three-phonon q-points): 9.9 min on 16 vCPUs (AMD EPYC).", "Together these used 47 vCPU-hours."]}}